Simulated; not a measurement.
{"formula": "NdB3O6", "space_group": "C2/c", "property": "point defect", "of": {"defect": "O vacancy", "site": ["O", "8f", 0.1056, 0.1118, 0.712]}, "method": {"name": "HSE06 supercell at one k-point, with the atoms held where r²SCAN left them after a search in PBEsol, and corrected for its size", "program": "VASP 6.6.1, with our DFT code for the band gap and the permittivities, and pydefect 0.10.1 for the correction", "known_error": "Seven anion vacancies' levels were 0.5 eV from measured ones on average."}, "notes": ["The remaining notes are on the crystal's structure and ground state.", "A real form can lie above another if it is made at high pressure or temperature. DFT can also misrank two forms, as r²SCAN puts rutile above anatase, and hcp Co above bcc.", "Nd is calculated as trivalent, with its 4f electrons held in the core, so their moment and levels are left out. Its PAW file is pslibrary's, regenerated with an added f projector that was set by agreement with VASP.", "The gap in r²SCAN is usually too narrow, but the 4f levels that are left out, above all Pr's and Tb's, can really lie inside a wide gap, and make the real one narrower still."], "caution": "Some of these results are doubtful; see the notes after them.", "structure": {"cell": {"a": 9.8, "b": 8.102, "c": 6.37, "beta": 126.56}, "sites": [["Nd", "4e", 0, 0.1984, 0.25], ["B", "4e", 0, 0.7791, 0.25], ["B", "8f", 0.2254, 0.433, 0.0839], ["O", "8f", 0.1022, 0.3123, 0.9926], ["O", "8f", 0.1056, 0.1118, 0.712], ["O", "8f", 0.2006, 0.4121, 0.5009]], "relaxed_in": "r²SCAN", "starting_structure": "a measured one from the Crystallography Open Database"}, "values": {"host_band_gap_eV": 7.38, "stable_charges": [2, 0, -1, -2], "transition_levels": [{"charges": "+2/0", "above_valence_band_eV": 3.81, "below_conduction_band_eV": 3.57}, {"charges": "0/-1", "above_valence_band_eV": 6.2, "below_conduction_band_eV": 1.18}, {"charges": "-1/-2", "above_valence_band_eV": 6.26, "below_conduction_band_eV": 1.12}]}, "ground_state": {"method": "r²SCAN", "program": "our DFT code", "energy_above_hull_meV_per_atom": 11, "magnetic_order_without_4f_moments": "none"}, "notes_on_the_results": {"notes": ["Charges from +2 to −2 were calculated, in a supercell of 80 atoms whose images lie 9.8 Å apart. There, at one mean-value k-point, away from Γ, VASP relaxed 16 defect structures with PBEsol, and then, with r²SCAN, the best at each charge that the defect held. A relaxation stops, often at its first step in the second functional, once it is predicted to gain under 4 meV more in the first or 8 meV in the second, and that gain is counted. One that runs out of steps may have up to 50 meV left. The size correction (after Kumagai and Oba) uses a static permittivity of 7.7 to 8.6 by axis. Of three sites it is on the one that is lowest at a charge of +2, by 0.07 and 0.71 eV in PBEsol. Its other charges were started only there, and on another site its levels may differ.", "VASP then ran HSE06 on five of the defect's structures and on the perfect cell, with the atoms held. Those are the states that were stable in r²SCAN or might become so, and the hybrid hasn't tested any other charge. The valence-band top is the perfect cell's highest level, moved by r²SCAN's step from its k-point to the true top, and the gap of 7.4 eV is HSE06's by our DFT code. The 4f electrons of Nd are held in the core, so any band edge, level or trapping that they would bring is left out.", "As the Fermi level rises through the gap, the defect's charge goes from +2 to 0, then −1, then −2. (+2/0) lies 3.81 eV above the valence-band top and 3.57 eV below the conduction-band bottom. It takes more than one electron at once (negative U), and there the charge +1 lies 0.75 eV higher. (0/−1) lies 6.20 eV above the valence-band top and 1.18 eV below the conduction-band bottom. (−1/−2) lies 6.26 eV above the valence-band top and 1.12 eV below the conduction-band bottom.", "Counting from the valence-band top, the study from r²SCAN's energies, in the same gap, has (+2/0) at 3.75 eV; (0/−1) at 6.12 eV; (−1/−2) at 6.27 eV.", "At a charge of +2, its 2 nearest B (at first 1.41 to 1.49 Å away) move about 0.45 Å outwards. At a charge of 0, its 2 nearest B (at first 1.41 to 1.49 Å away) move about 0.3 Å inwards. At a charge of −1, with one unpaired electron and 50% of the atoms' spin on one B, its 2 nearest B (at first 1.41 to 1.49 Å away) move by 0.1 to 0.3 Å inwards. At a charge of −2, its 2 nearest B (at first 1.41 to 1.49 Å away) move by 0.1 to 0.4 Å inwards.", "The charge −1 is stable by only 0.03 eV, which is within this method's error, so it may not be stable at all. In the study in r²SCAN, the last electron at a charge of −1 and −2 is bound hardly more deeply, if at all, than one that traps itself in the perfect crystal, which gains 1.26 eV with its self-interaction avoided. So it may belong or pass to the host, and those charges may not be stable. HSE06 often makes so wide a gap too narrow, by a few tenths of an eV or, in the widest, by over 2 eV, so levels may lie further from one edge or both than is given, and one just inside the true gap may be missed.", "The remaining notes are on the crystal's structure and ground state.", "The crystal lies 11 meV per atom above another structure of this formula, one from the Materials Project in space group Pnma."]}, "run_times": {"this_property": ["Our DFT code, r²SCAN single point (20 atoms, 48 k-points): 6 s on 4 vCPUs (AMD EPYC).", "Our DFT code, HSE06 single point with band energies (20 atoms, 3×3×3 k-mesh, bands at 5 k-points): 58 s on 16 vCPUs (AMD EPYC).", "Our DFT code, r²SCAN single point with band energies (20 atoms, 100 k-points, bands at 4 k-points): 16 s on 4 vCPUs (AMD EPYC).", "Our DFT code, r²SCAN DFPT Γ-point phonons, permittivity and Born charges with their ground state (20 atoms, 48 k-points): 4.6 min on 16 vCPUs (AMD EPYC).", "pydefect, finite-size charge corrections, 20 runs: 2 to 3 s each on 4 vCPUs, summing to 42 s.", "Its runs, timed or not, include those on the perfect crystal, and the semilocal search for the defect's structures."]}}